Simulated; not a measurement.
{"material": "amorphous Si₄O₅N₂", "defect": "F in place of O", "method": "These results are calculated by density functional theory, in the hybrid HSE06 unless a key names another functional. The film is modelled by 6 periodic cells, with no surface, which were chosen from 32 for a low energy, a wide gap and few dangling bonds. First learned NEP potentials quenched them from the melt at about 4 K/ps and a chosen density, with springs against gas molecules, and the learned PET-MAD-S 1.6 annealed those. r²SCAN then aged each by keeping whichever of over 100 local disturbances lowered it, and r²SCAN+rVV10 relaxed it to zero stress. Plain r²SCAN then relaxed its atoms once more. Each site is a random O atom of a cell. The film only relaxes about the defect, and isn't melted or annealed with it, so an impurity that was there during growth may be bonded otherwise. Our plane-wave PAW DFT code relaxed each charge at fixed volume and spin, first in r²SCAN (500 eV) from distorted starts and from the neighbouring charges' structures, and then in HSE06 (450 eV) from the best of those, at the k-point (¼, ¼, ¼), with Γ too for the band edges. Spin–orbit coupling and zero-point motion are left out. Charged cells have Kumagai and Oba's correction, and vertical levels that of Gake et al., both in our own code, with the film's dielectric constants from perturbation theory in r²SCAN, at Γ in one to three of its cells.", "known_error": "In our tests, mostly on vacancies, H and main-group guests in oxides and nitrides, a site's thermodynamic level in HSE06 moved by 0.05 eV in VASP at the same structures (root mean square), by 0.2 in a cell four times as large, and by 0.2 with 60% more starts, which moved a mean of six sites by 0.1. Most hardly moved, and a few by 1 eV or more. Those starts moved HSE06's vertical levels by 0.4 eV, and formation energies in both HSE06 and r²SCAN by 0.2, apart from two sites in Si₃N₄. Where we compared them, HSE06's gaps of such cells lay from about 1.5 eV under measured ones (SiO₂ and AlN) to about 1 over (Nb₂O₅), so whether a level near an edge is in a real film's gap isn't settled.", "check_against_measurements": "We found no measured level of an identified defect in an amorphous nitride. In HSE06, eleven vertical levels in amorphous oxides were 0.9 eV from measured absorption, photoemission and detrapping energies (root mean square), which misses our bar of 0.6, though an absorption also has the attraction that these leave out. The error in a change was 1.2 eV, against 2.1 for predicting none. HSE06's thermodynamic levels in two silicate glasses failed against redox potentials in melts: under 80% of pairs were in order, and changes were worse than predicting none. A melt compensates each charge and these cells don't, and the errors follow the defect's charge, by about 1 eV for each unit.", "warnings": ["Some of these results are doubtful; see the notes after them."], "definitions": "A level is the Fermi level at which two relaxed charges are equal in energy, whatever barrier lies between them. A vertical level keeps the atoms of its first charge, and has no attraction between electron and hole. Each method's edges are its own highest filled and lowest empty levels of the same cell with nothing added. They can be tail states, and they and the film's own traps can lie on the miscoordinated atoms that a fast quench leaves. U is the level at which a charge gains an electron less that at which it loses one. It is given only at sites where every carrier is on or beside the defect, so its mean needn't be the difference of the mean levels. A carrier counts as spread if under about half of it lies in a sphere of 15 atoms' volume. So small a cell can't hold a shallow, hydrogen-like state. A state with no unpaired electron is spin-restricted. Each method has its own state of each charge, which is the lowest that it found, except that one with a spread carrier has to be 0.7 eV lower to count, and one with a carrier trapped elsewhere 0.5 eV. Charges that weren't tried can be lower, as the film itself can trap further carriers. A bond is any contact within 0.45 Å of the covalent radii's sum that no third atom bridges at over 80°. Formation energies have the Fermi level at the method's own valence edge, and exchange atoms with F₂ molecules and O₂ molecules. They leave out what the glass itself gained, where undoing the defect shows a gain. An atom's spin or share is that in its Voronoi cell.", "charges_tried": ["+1", "0", "−1"], "site": "4 of 6", "place_angstrom": [5.43, 2.13, 3.46], "bonds_of_the_O_that_was_there_in_r2scan": "Si at 1.64, Si at 1.68 Å", "the_host_cells_atoms_by_number_of_bonds_in_r2scan": {"N": {"3": 20}, "O": {"2": 50}, "Si": {"4": 40}}, "structure_before_relaxing_made_from_the_r2scan_host": {"lattice_angstrom": [[11.634, 0.081, 0.13], [0.072, 10.887, 0.218], [0.131, 0.229, 11.407]], "positions_angstrom": {"N1": [5.5, 7.4, 11.11], "N2": [5.78, 10.94, 4.86], "N3": [0.69, 7.97, 0.64], "N4": [2.12, 9.98, 9.23], "N5": [9.8, 7.62, 12.07], "N6": [10.91, 5.09, 2.33], "N7": [3.94, 0.5, 9.6], "N8": [4.57, 8.75, 9.26], "N9": [9.28, 4.69, 0.34], "N10": [4.95, 4.87, 10.03], "N11": [6.13, 4.45, 7.3], "N12": [11.59, 7.49, 3.46], "N13": [0.51, 0.34, 4.69], "N14": [11.84, 6.14, 11.01], "N15": [1.89, 5.86, 1.93], "N16": [-0.2, 3.01, 0.3], "N17": [7.74, 4.02, 9.64], "N18": [2.92, 6.78, 10.64], "N19": [6.68, 0.52, 10.71], "N20": [10.61, 3.16, 5.19], "O21": [3.92, 6.02, 3.93], "O22": [7.98, 4.08, 4.97], "O23": [8.92, 4.46, 7.3], "O24": [6.73, 4.95, 0.52], "O25": [9.63, 2.28, 8.35], "O26": [8.79, 9.92, 0.2], "O27": [10.57, 6.12, 5.68], "O28": [1.85, 9.17, 4.85], "O29": [2.54, 2.8, 7.56], "O30": [9.46, 2.97, 2.76], "O31": [3.2, 11.35, 3.69], "O32": [6.92, 0.56, 2.13], "O33": [2.06, 4.56, 9.42], "O34": [8.93, 7.74, 4.4], "O35": [6.54, 7.03, 8.44], "O36": [8.08, 1.61, 4.38], "O37": [3.67, 5.8, 7.96], "O38": [4.35, 5.2, 1.32], "O39": [0.36, 2.37, 2.86], "O40": [11.3, 8.68, 9.73], "O41": [5.16, 6.63, 6.15], "O42": [5.59, 2.44, 9.02], "O43": [0.9, 9.08, 7.18], "O44": [1.57, 0.88, 11.17], "O45": [10.46, 4.46, 9.43], "O46": [3.73, 4.32, 5.83], "O47": [0.88, 5.04, 4.41], "O48": [5.04, 1.81, 0.3], "O49": [1.63, 2.74, 5.1], "O50": [3.3, 9.46, 11.58], "O51": [7.85, 8.63, 2.26], "O52": [4.09, 7.69, 2.33], "O53": [0.49, 4.34, 7.08], "O54": [3.92, 1.74, 5.64], "O55": [10.64, 1.11, 10.55], "O56": [4.25, 10.2, 7.05], "O57": [8.82, 10.91, 9.17], "O58": [4.41, 8.71, 4.84], "O59": [7.68, 6.39, 6.2], "O60": [1.29, 9.88, 2.48], "O61": [11.31, 11.01, 8.44], "O62": [7.36, 8.97, 9.81], "O63": [6.49, 8.84, 6.5], "O64": [10.79, 8.93, 5.56], "O65": [0.68, 2.49, 9.22], "O66": [7.64, 2.49, 0.63], "O67": [10.43, 9.51, 2.14], "O68": [8.31, 6.04, 2.57], "O69": [6.32, 7.25, 3.83], "Si70": [7.95, 4.17, 11.35], "Si71": [6.58, 1.28, 0.72], "Si72": [6.5, 7.27, 6.83], "Si73": [11.42, 4.7, 5.72], "Si74": [4.72, 7.48, 3.86], "Si75": [5.26, 1.36, 10.18], "Si76": [3.51, 6.12, 2.35], "Si77": [9.15, 8.89, 1.35], "Si78": [1.83, 10.48, 3.87], "Si79": [2.94, 2.93, 6.01], "Si80": [4.4, 1.12, 4.25], "Si81": [6.09, 8.05, 9.62], "Si82": [3.78, 10.1, 8.61], "Si83": [0.57, 9.61, 8.66], "Si84": [5.26, 9.67, 5.84], "Si85": [7.92, 10.36, 10.37], "Si86": [3.96, 8.17, 10.79], "Si87": [9.54, 5.86, 1.53], "Si88": [7.63, 4.78, 6.4], "Si89": [11.87, 8.76, 2.27], "Si90": [5.44, 5.73, 11.47], "Si91": [0.53, 9.64, 5.71], "Si92": [7.81, 7.39, 3.3], "Si93": [6.11, 3.98, 9.0], "Si94": [10.92, 4.71, 10.96], "Si95": [0.54, 5.82, 3.02], "Si96": [-0.7, 3.27, 1.98], "Si97": [10.08, 0.9, 9.03], "Si98": [10.47, 7.53, 4.8], "Si99": [3.39, 5.48, 9.53], "Si100": [2.67, 10.72, 10.69], "Si101": [0.36, 1.9, 10.71], "Si102": [11.21, 7.77, 11.09], "Si103": [0.3, 2.05, 4.48], "Si104": [6.72, 1.08, 3.67], "Si105": [1.36, 3.61, 8.29], "Si106": [9.04, 2.97, 4.35], "Si107": [9.17, 3.78, 8.72], "Si108": [1.47, 6.44, 0.34], "Si109": [4.63, 5.24, 6.79], "F110": [5.43, 2.13, 3.46]}}, "gap_in_hse06_ev": 5.61, "gap_in_r2scan_ev": 4.63, "levels": [{"charges": "+1/0", "above_valence_edge_in_hse06_ev": 2.2, "below_conduction_edge_in_hse06_ev": 3.4, "above_valence_edge_in_r2scan_ev": 1.43, "notes_on_hse06": ["Here a carrier lies mainly on the film's atoms beyond the defect's first neighbours at charge 0, in a trap that the film has anyway or that the defect made."]}, {"charges": "0/−1", "above_valence_edge_in_hse06_ev": 4.09, "below_conduction_edge_in_hse06_ev": 1.52, "above_valence_edge_in_r2scan_ev": 3.47, "notes_on_hse06": ["Here a carrier lies mainly on the film's atoms beyond the defect's first neighbours at charge 0 and −1, in a trap that the film has anyway or that the defect made."]}], "vertical_levels": [{"from_charge": "+1", "to_charge": "0", "above_valence_edge_in_hse06_ev": 4.65, "below_conduction_edge_in_hse06_ev": 0.95}], "states_in_hse06": [{"charge": "+1", "unpaired_electrons": 0, "lowest_of_the_charges_tried_at_fermi_levels": "below 2.20 eV", "formation_energy_in_hse06_ev": -1.44, "formation_energy_in_r2scan_ev": -0.78, "correction_included_in_hse06_ev": 0.37, "bonds_of_the_added_F": "Si at 1.59 Å", "unpaired_electrons_tried_in_either_method": [0], "starts": {"HSE06": 2, "r²SCAN": 7}, "largest_force_ev_per_angstrom": 0.028, "relaxed_positions_of_atoms_that_moved_over_0.15_angstrom": {"O32": [6.83, 0.68, 2.19], "O36": [8.22, 1.48, 4.45], "Si104": [7.0, 0.77, 3.75], "F110": [4.95, 2.22, 3.24]}}, {"charge": "0", "unpaired_electrons": 1, "carriers": "some trapped elsewhere in the film", "lowest_of_the_charges_tried_at_fermi_levels": "above 2.20 eV and below 4.09 eV", "formation_energy_in_hse06_ev": 0.76, "formation_energy_in_r2scan_ev": 0.65, "bonds_of_the_added_F": "Si at 1.57 Å", "atoms_with_most_spin": [{"atom": "Si104", "spin": 0.68, "from_the_added_atom_angstrom": 3.2, "bonds": "O at 1.65, O at 1.65, N at 1.76 Å"}], "other_minima": [{"uncorrected_energy_over_this_in_hse06_ev": 0.8, "unpaired_electrons": 1, "carriers": "on or beside the defect"}], "unpaired_electrons_tried_in_either_method": [1], "starts": {"HSE06": 3, "r²SCAN": 15}, "largest_force_ev_per_angstrom": 0.041, "relaxed_positions_of_atoms_that_moved_over_0.15_angstrom": {"O32": [6.77, 0.71, 2.25], "O36": [8.22, 1.51, 4.48], "Si104": [7.25, 0.37, 3.79], "F110": [4.78, 2.28, 3.17]}}, {"charge": "−1", "unpaired_electrons": 0, "carriers": "some trapped elsewhere in the film", "lowest_of_the_charges_tried_at_fermi_levels": "above 4.09 eV", "formation_energy_in_hse06_ev": 4.85, "formation_energy_in_r2scan_ev": 4.12, "correction_included_in_hse06_ev": 0.46, "bonds_of_the_added_F": "Si at 1.58 Å", "trapped_pairs": [{"what": "a pair of electrons", "mainly_on": [{"atom": "Si104", "share": 0.61, "from_the_added_atom_angstrom": 3.5, "bonds": "O at 1.76, O at 1.78, N at 1.91 Å"}]}], "other_minima": [{"uncorrected_energy_over_this_in_hse06_ev": 0.71, "unpaired_electrons": 0, "carriers": "on or beside the defect"}], "unpaired_electrons_tried_in_either_method": [0, 2], "starts": {"HSE06": 2, "r²SCAN": 19}, "largest_force_ev_per_angstrom": 0.033, "relaxed_positions_of_atoms_that_moved_over_0.15_angstrom": {"O32": [6.7, 0.73, 2.28], "O36": [8.17, 1.58, 4.53], "O51": [7.82, 8.52, 2.15], "O57": [8.72, 11.03, 9.22], "Si71": [6.47, 1.33, 0.84], "Si104": [7.43, 0.16, 3.8], "F110": [4.74, 2.31, 3.19]}}], "notes_on_the_results": {"warnings": ["HSE06 often shares a hole between two O in silica, as at five of our six sites of Al there, where spin resonance finds it on one."]}}